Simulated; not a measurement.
{"material": "amorphous SiO₂/largely crystalline HfO₂ with an oxide layer of 50% Ga and 50% Y", "family": "dipole layers between amorphous silica and largely crystalline hafnia", "design": {"dopant": "Ga", "codopant": "Y", "share": 50}, "added_cations_1e14_per_cm2": {"Ga": 3.63, "Y": 3.63}, "method": "Learned potentials made this structure. NEP89 quenched the two films, and PET-MAD relaxed them, and then, with every mass set to 25 u, melted the middle of the stack at 5000 K, held it at 3200 K for 4.5 ps, cooled it to 1400 K in 9 ps and then to 100 K, and relaxed it. r²SCAN at 500 eV (PAW, Γ point, dipole correction) then relaxed it for up to 12 steps, towards 0.12 eV/Å. Atoms tagged 0 stayed where the potentials put them, and those tagged 2 moved as one body. The undoped stacks' and crystalline oxides' values were calculated beforehand in the DFT code, with the same PAW files. A threshold shift is the vacuum step of a blank, which is the same stack with a layer of HfO₂, less this stack's.", "check_against_measurements": "This method missed its check: for six elements, differences between mean shifts were 0.32 V off, where 0.25 was allowed and predicting no change gives 0.44. That supports a large change's direction, and not its size. The other quantities are unchecked. No measured shift was compared for Ga. Measured with Y alone, in other stacks: −0.14 V for 0.1 nm of its oxide, and −0.22 V for 0.7 nm (Zheng et al., IEEE Transactions on Electron Devices, 2022).", "limits": "There is no silicon channel, gate metal or fixed charge, and the layer was put at the interface by hand. The potentials have no explicit long-range electrostatics. PET-MAD's energies favour large dipoles more than r²SCAN's do, so it probably exaggerates differences between layers. The slab's free faces can set its gap. The melt's height is fixed by an assumed volume for each oxide, which the added thickness mostly repeats.", "note": "This is one small glass. Its step scatters from glass to glass by 0.6 to 1.2 V, depending on the layer, so only the mean of many is a prediction. A state's shares are as the DFT code divides it among the atoms, and another division would give other shares.", "zero_of_the_shifts": "The blank only adds HfO₂ to HfO₂, which should shift nothing, yet its vacuum step lies 0.26 ± 0.05 V from that of the stack with no layer, for an unknown cause. So the zero of these shifts is unsure by about that much, and those from the blank were mostly more negative than the measured ones. This layer's mean shift is negative from the blank and positive from the stack with no layer, so the calculation doesn't show which way it moves a threshold.", "threshold_shift_of_all_cells_V": {"mean": -0.249, "standard_error": 0.071, "cells": 126, "mean_from_the_stack_with_no_layer": 0.009}, "r2SCAN": {"vacuum_step_hafnia_less_silica_eV": 0.051, "slab_gap_eV": 3.957, "highest_filled_state_shares": {"O": 0.95, "Si": 0.0, "Hf": 0.05, "Y": 0.0, "Ga": 0.0}, "lowest_empty_state_shares": {"O": 0.63, "Si": 0.26, "Hf": 0.01, "Y": 0.08, "Ga": 0.01}, "threshold_shift_V": -1.644, "largest_force_left_eV_per_angstrom": 0.109, "dopants": {"Ga": {"effective_coordination_number": 3.94, "oxygen_bond_angstrom": 1.834, "share_of_its_oxygens_on_Si": 0.27, "share_of_its_oxygens_on_Hf": 0.8}, "Y": {"effective_coordination_number": 4.48, "oxygen_bond_angstrom": 2.222, "share_of_its_oxygens_on_Si": 0.69, "share_of_its_oxygens_on_Hf": 0.38}}, "Si_O_Si_bridges": 40, "oxygens_on_one_Si": 16, "O_O_bonds": 0}, "structure_from_the_learned_potentials": {"cell_angstrom": [10.5, 10.5, 29.0], "elements": "O O O Si O O Si O O Si Si Si O O Si Si O Si O Si O Si Si Si O O Si O Si O O O Si Si O O Si O O Si O O Si O O O O O O O O O O Si O Si Si O O Si O O O O O O O O Si O O O O O O O Hf Hf Hf Hf Hf Hf O Hf O Hf O O O O Hf O Hf O O O Hf O O Hf O O O O O O Hf Hf O O O O Hf Hf O O O O O O O O O O Hf O O O O O Hf Hf Hf Hf O Hf O Hf O O O O O Hf Y O Y O O O O Ga O Ga O Ga O Ga Y O Y O O O", "tags": "10010000100000111011110111110010001010000100001011110011000110000111010121122221211111121222112222112211111121212121211121222121221122221212122111111111111111111111", "positions_angstrom": [[9.81, 10.208, 14.216], [1.394, 6.51, 7.493], [8.62, 4.161, 5.235], [0.738, 7.263, 11.347], [8.257, 10.079, 8.775], [5.277, 7.773, 5.707], [3.845, 8.242, 6.275], [9.301, 0.424, 6.673], [4.772, 8.141, 10.399], [4.896, 7.31, 8.986], [1.675, 0.043, 8.861], [8.517, 4.153, 8.363], [9.757, 8.275, 7.407], [2.667, 0.768, 7.824], [7.632, 0.644, 9.932], [5.329, 2.654, 14.325], [4.117, 1.55, 14.229], [6.628, 7.547, 6.561], [4.314, 5.939, 9.695], [2.662, 1.971, 10.657], [4.856, 3.968, 13.428], [7.01, 9.49, 12.378], [4.367, 3.67, 6.278], [4.726, 5.877, 16.706], [6.618, 1.95, 9.534], [6.789, 10.11, 10.931], [4.042, 5.377, 13.641], [0.49, 8.589, 12.331], [2.022, 5.938, 6.11], [6.277, 7.185, 8.128], [6.751, 2.388, 13.536], [3.202, 4.806, 6.144], [3.911, 0.792, 6.813], [8.727, 9.536, 7.324], [4.608, 6.229, 12.345], [3.847, 7.892, 7.879], [0.651, 9.353, 13.822], [3.892, 2.138, 5.855], [4.679, 3.568, 7.867], [0.535, 7.675, 8.213], [0.061, 2.708, 6.404], [4.788, 6.187, 14.863], [7.195, 4.681, 5.906], [7.486, 8.92, 6.493], [1.434, 8.998, 8.457], [0.747, 5.16, 5.393], [0.825, 8.234, 14.982], [3.81, 9.864, 6.032], [0.164, 7.31, 9.778], [4.149, 2.28, 10.067], [8.757, 1.295, 10.869], [1.582, 3.013, 10.123], [7.202, 4.192, 7.443], [10.064, 4.243, 6.055], [6.826, 7.967, 12.643], [3.915, 6.852, 11.039], [5.148, 2.332, 8.796], [7.341, 6.294, 5.844], [0.371, 0.977, 8.66], [2.539, 1.478, 13.765], [2.245, 0.392, 10.323], [2.702, 7.331, 5.521], [9.688, 4.899, 7.506], [8.979, 2.593, 8.48], [5.714, 4.137, 5.428], [0.118, 5.941, 12.0], [2.49, 5.263, 13.628], [8.418, 4.469, 9.946], [9.943, 1.676, 7.528], [2.374, 7.174, 11.209], [5.21, 1.019, 7.809], [4.482, 7.366, 17.405], [9.989, 0.785, 23.765], [8.479, 7.638, 15.218], [2.968, 9.681, 20.163], [1.24, 3.178, 21.749], [2.992, 4.595, 22.23], [1.24, 1.933, 23.337], [8.246, 7.177, 23.34], [1.434, 8.254, 19.57], [6.492, 4.596, 22.229], [10.191, 0.362, 18.062], [0.964, 6.911, 18.009], [7.951, 8.631, 19.361], [3.073, 7.183, 19.778], [2.927, 0.482, 18.429], [5.152, 4.924, 18.077], [8.251, 8.427, 21.757], [7.63, 1.112, 16.032], [1.242, 5.706, 21.95], [9.993, 9.841, 22.243], [1.243, 8.427, 21.756], [8.2, 2.903, 19.645], [8.678, 1.104, 19.091], [9.996, 8.474, 23.719], [2.991, 8.476, 23.713], [8.241, 1.93, 23.335], [2.989, 3.228, 23.705], [6.03, 8.827, 15.179], [7.201, 5.648, 18.304], [9.99, 3.226, 23.71], [4.74, 0.457, 21.946], [9.973, 3.942, 20.014], [6.469, 6.083, 16.455], [6.443, 7.155, 19.496], [0.23, 5.577, 15.792], [4.678, 8.288, 19.647], [6.779, 6.877, 14.454], [4.743, 5.71, 21.942], [8.704, 6.964, 18.16], [6.489, 3.227, 23.701], [2.969, 4.488, 20.137], [2.989, 9.844, 22.239], [7.913, 9.626, 15.663], [2.996, 6.033, 23.758], [7.997, 3.794, 17.791], [8.243, 0.454, 21.951], [1.034, 1.39, 19.145], [6.161, 2.235, 18.779], [2.718, 1.252, 16.662], [2.991, 0.787, 23.761], [7.456, 10.381, 13.58], [1.239, 0.455, 21.952], [4.738, 3.183, 21.746], [6.491, 9.844, 22.238], [6.421, 9.614, 20.18], [6.493, 6.033, 23.757], [7.109, 9.178, 17.533], [8.247, 3.178, 21.748], [8.244, 5.706, 21.946], [10.158, 7.454, 16.445], [4.782, 3.569, 19.56], [4.74, 1.933, 23.331], [4.744, 7.18, 23.336], [9.992, 6.031, 23.762], [9.993, 4.593, 22.234], [10.204, 1.619, 16.463], [1.243, 7.178, 23.341], [3.38, 2.174, 19.377], [6.494, 8.475, 23.71], [4.516, 9.792, 18.13], [4.742, 8.432, 21.754], [6.489, 0.787, 23.759], [1.419, 3.263, 19.637], [0.472, 4.804, 13.76], [7.58, 5.373, 13.562], [10.058, 2.996, 10.659], [3.264, 5.207, 16.454], [6.694, 4.416, 20.112], [1.501, 2.586, 14.484], [5.602, 3.068, 15.852], [1.362, 2.375, 16.348], [9.92, 9.238, 19.854], [6.798, 2.416, 17.057], [2.614, 2.048, 12.254], [5.384, 8.852, 16.855], [1.423, 9.593, 18.074], [1.626, 5.452, 17.076], [8.87, 1.659, 14.216], [9.422, 3.304, 12.774], [7.268, 3.993, 12.136], [1.886, 10.479, 13.772], [9.513, 9.345, 16.921], [1.305, 3.735, 17.654]]}, "structure_after_r2SCAN": {"cell_angstrom": [10.5, 10.5, 29.0], "elements": "O O O Si O O Si O O Si Si Si O O Si Si O Si O Si O Si Si Si O O Si O Si O O O Si Si O O Si O O Si O O Si O O O O O O O O O O Si O Si Si O O Si O O O O O O O O Si O O O O O O O Hf Hf Hf Hf Hf Hf O Hf O Hf O O O O Hf O Hf O O O Hf O O Hf O O O O O O Hf Hf O O O O Hf Hf O O O O O O O O O O Hf O O O O O Hf Hf Hf Hf O Hf O Hf O O O O O Hf Y O Y O O O O Ga O Ga O Ga O Ga Y O Y O O O", "tags": "10010000100000111011110111110010001010000100001011110011000110000111010121122221211111121222112222112211111121212121211121222121221122221212122111111111111111111111", "positions_angstrom": [[9.947, 9.856, 14.15], [1.394, 6.51, 7.493], [8.62, 4.161, 5.235], [0.769, 6.936, 11.257], [8.257, 10.079, 8.775], [5.277, 7.773, 5.707], [3.845, 8.242, 6.275], [9.301, 0.424, 6.673], [4.728, 8.022, 10.443], [4.896, 7.31, 8.986], [1.675, 0.043, 8.861], [8.517, 4.153, 8.363], [9.757, 8.275, 7.407], [2.667, 0.768, 7.824], [7.638, 0.654, 9.928], [5.439, 2.271, 14.153], [4.244, 1.158, 14.082], [6.628, 7.547, 6.561], [4.342, 5.866, 9.538], [2.699, 1.897, 10.667], [4.976, 3.566, 13.201], [7.076, 9.227, 12.192], [4.367, 3.67, 6.278], [4.877, 5.456, 16.441], [6.609, 1.974, 9.548], [6.801, 10.048, 10.85], [4.183, 4.989, 13.426], [0.512, 8.196, 12.285], [2.022, 5.938, 6.11], [6.277, 7.185, 8.128], [6.844, 1.974, 13.373], [3.202, 4.806, 6.144], [3.911, 0.792, 6.813], [8.727, 9.536, 7.324], [4.717, 5.881, 12.15], [3.847, 7.892, 7.879], [0.77, 9.005, 13.737], [3.892, 2.138, 5.855], [4.679, 3.568, 7.867], [0.535, 7.675, 8.213], [0.061, 2.708, 6.404], [4.928, 5.794, 14.638], [7.195, 4.681, 5.906], [7.486, 8.92, 6.493], [1.434, 8.998, 8.457], [0.747, 5.16, 5.393], [1.0, 7.891, 14.88], [3.81, 9.864, 6.032], [0.167, 7.197, 9.733], [4.174, 2.258, 10.071], [8.682, 1.424, 10.868], [1.636, 2.962, 10.156], [7.202, 4.192, 7.443], [10.064, 4.243, 6.055], [6.916, 7.691, 12.359], [3.947, 6.621, 10.961], [5.148, 2.332, 8.796], [7.341, 6.294, 5.844], [0.371, 0.977, 8.66], [2.64, 1.138, 13.696], [2.285, 0.332, 10.303], [2.702, 7.331, 5.521], [9.688, 4.899, 7.506], [8.979, 2.593, 8.48], [5.714, 4.137, 5.428], [0.216, 5.496, 11.74], [2.634, 4.891, 13.386], [8.375, 4.472, 9.924], [9.943, 1.676, 7.528], [2.399, 6.872, 11.137], [5.21, 1.019, 7.809], [4.614, 6.946, 17.122], [10.141, 0.337, 23.488], [8.632, 7.238, 14.963], [3.124, 9.276, 19.874], [1.392, 2.73, 21.472], [3.144, 4.147, 21.953], [1.392, 1.484, 23.06], [8.398, 6.729, 23.063], [1.603, 7.845, 19.331], [6.644, 4.148, 21.952], [10.324, -0.067, 17.872], [1.103, 6.493, 17.812], [8.095, 8.232, 19.068], [3.242, 6.778, 19.508], [3.059, 0.052, 18.127], [5.298, 4.52, 17.818], [8.403, 7.978, 21.48], [7.718, 0.715, 15.811], [1.394, 5.258, 21.672], [10.145, 9.393, 21.966], [1.395, 7.979, 21.48], [8.356, 2.494, 19.384], [8.801, 0.68, 18.864], [10.148, 8.025, 23.442], [3.143, 8.027, 23.436], [8.393, 1.482, 23.058], [3.141, 2.78, 23.428], [6.165, 8.45, 14.875], [7.337, 5.236, 18.038], [10.142, 2.778, 23.433], [4.892, 0.009, 21.669], [10.122, 3.528, 19.747], [6.631, 5.677, 16.185], [6.598, 6.742, 19.224], [0.359, 5.2, 15.618], [4.845, 7.878, 19.357], [6.919, 6.518, 14.18], [4.895, 5.262, 21.665], [8.859, 6.539, 17.909], [6.641, 2.778, 23.424], [3.115, 4.062, 19.863], [3.141, 9.395, 21.962], [8.052, 9.238, 15.433], [3.148, 5.584, 23.481], [8.146, 3.384, 17.519], [8.395, 0.005, 21.674], [1.197, 0.965, 18.9], [6.308, 1.819, 18.547], [2.761, 0.801, 16.347], [3.143, 0.339, 23.484], [7.666, 10.03, 13.383], [1.391, 0.007, 21.675], [4.89, 2.735, 21.469], [6.643, 9.396, 21.961], [6.562, 9.193, 19.891], [6.645, 5.585, 23.48], [7.191, 8.725, 17.248], [8.399, 2.73, 21.472], [8.396, 5.258, 21.669], [10.272, 7.061, 16.284], [4.925, 3.153, 19.298], [4.892, 1.485, 23.054], [4.896, 6.731, 23.059], [10.144, 5.583, 23.485], [10.145, 4.145, 21.957], [10.273, 1.225, 16.296], [1.395, 6.73, 23.064], [3.53, 1.782, 19.004], [6.646, 8.027, 23.433], [4.644, 9.387, 17.815], [4.894, 7.984, 21.477], [6.641, 0.338, 23.482], [1.571, 2.837, 19.388], [0.638, 4.439, 13.652], [7.561, 5.021, 13.186], [10.138, 3.203, 10.694], [3.406, 4.773, 16.199], [6.851, 4.003, 19.834], [1.581, 2.251, 14.369], [5.713, 2.728, 15.662], [1.42, 1.985, 16.2], [10.074, 8.837, 19.607], [6.926, 2.022, 16.834], [2.719, 1.86, 12.247], [5.483, 8.431, 16.539], [1.554, 9.162, 17.808], [1.797, 5.072, 16.872], [9.019, 1.33, 14.063], [9.581, 3.051, 12.774], [7.191, 3.514, 11.888], [1.992, 10.136, 13.583], [9.582, 8.926, 16.774], [1.411, 3.366, 17.437]]}, "run_times": ["melt and quench of 2 cells with the learned potential PET-MAD, 64 runs (164 atoms): 1,965 to 5,488 s each on 4 vCPUs (AMD EPYC, Intel Xeon).", "r²SCAN relaxation, 127 runs (164 atoms): 103 to 983 s each on 16 vCPUs (AMD EPYC, Intel Xeon).", "HSE06 single point, 4 runs (164 atoms): 441 to 606 s each on 16 vCPUs (AMD EPYC)."]}